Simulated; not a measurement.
{"formula": "BaZnOS", "space_group": "Cmcm", "property": "relaxed structure and ground state", "method": {"name": "RPBE", "program": "dft", "in_general": "The crystal is relaxed with density functional theory in a plane-wave PAW code, using RPBE, a GGA functional, with spin. DFT starts from a learned potential's guess (PET-MAD or PET-OMat) where that lies near the starting structure, and from the starting structure too where the guess goes far. A few collinear magnetic orders are tried wherever a moment survives, and the relaxation keeps the starting symmetry unless such an order lowers it. All this is at 0 K, for perfectly ordered crystals, without zero-point energy, spin–orbit coupling, a Hubbard U or long-range dispersion forces."}, "structure": {"cell": {"a": 4.025, "b": 13.246, "c": 6.249}, "sites": [["Ba", "4c", 0, 0.392, 0.25], ["Zn", "4c", 0, 0.097, 0.25], ["O", "4a", 0, 0, 0], ["S", "4c", 0, 0.6912, 0.25]], "relaxed_in": "RPBE", "starting_structure": "a measured one from the Crystallography Open Database", "before_relaxation": {"space_group": "Cmcm", "cell": {"a": 3.962, "b": 12.854, "c": 6.117}, "sites": [["Ba", "4c", 0, 0.3921, 0.25], ["Zn", "4c", 0, 0.0978, 0.25], ["O", "4a", 0, 0, 0], ["S", "4c", 0, 0.6939, 0.25]]}}, "values": {"volume_Å3_per_atom": 20.82, "density_g_per_cm3": 5.0, "formation_energy_eV_per_atom": -1.689, "band_gap_eV": 2.26, "least_direct_gap_eV": 2.26, "magnetic_order": "none"}, "measured": ["Measured at 240 K: a = 3.962 Å, b = 12.854 Å and c = 6.117 Å (Broadley et al., Inorganic Chemistry, 2005; COD 4310117). The relaxed volume is 7.0% larger. In the measured cell, the relaxed fractional coordinates put every atom within 0.04 Å of its measured place."], "notes_on_the_results": {"notes": ["Relaxed BaZnOS: space group Cmcm, 8 atoms in the primitive cell, 20.82 Å³ per atom, 5.00 g/cm³", "Neighbours: Ba has 4 O at 2.92 Å and 4 S (2 at 3.31 and 2 at 3.34 Å) [1 more S at 3.96 Å]. Zn has 2 O at 2.02 Å (101° apart) and 2 S at 2.37 Å [ZnO₂S₂ tetrahedron, angles 101 to 116°]. O has 2 Zn at 2.02 Å (180° apart) and 4 Ba at 2.92 Å. S has 2 Zn at 2.37 Å (116° apart) and 4 Ba (2 at 3.31 and 2 at 3.34 Å). The shortest Ba–Zn distance is 3.38 Å.", "Formation energy: −1.689 eV per atom, from bcc Ba (space group Im-3m), hcp Zn (space group P6_3/mmc), O₂ molecules and orthorhombic S₈ (space group Fddd).", "Magnetism: no moments survive from a start with parallel spins.", "Band gap (RPBE): 2.26 eV, direct, at Γ."]}, "run_times": {"this_calculation": ["RPBE single point, 2 runs (8 atoms): 6 s (60 k-points, spin-polarised) and 13 s (216 k-points) on 4 vCPUs (Intel Xeon).", "RPBE relaxation (8 atoms, 60 k-points, 6 steps): 14 s on 4 vCPUs (Intel Xeon).", "RPBE single point with band energies, 2 runs (8 atoms, 72 k-points): 8 s (bands at 4 k-points) and 17 s (bands at 82 k-points) on 4 vCPUs (Intel Xeon).", "Together these used 3.9 vCPU-minutes."]}}